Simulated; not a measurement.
{"formula": "Zr5ZnSb2", "space_group": "I4/mcm", "property": "relaxed structure and formation energy", "method": {"name": "r²SCAN", "program": "dft", "known_error": "On compounds other than oxides and halides in our tests, it missed measured formation enthalpies by 0.06 eV per atom and volumes by 1.6% on average. Its competing phases and elements may have used any of our builds. Put on one zero, their energies agreed within 0.13 meV per atom in nine of ten, but about one magnetic run in fifty ended in another state."}, "notes": ["A learned potential took the relaxation's first steps, and DFT finished it. No distortion of lower symmetry was looked for, except any that an order of spins or orbitals brings, so the crystal may be unstable against one.", "The values with spin–orbit coupling rest on a further run, with no atom moved. All the others leave it out.", "The hull is built from a list of measured and predicted phases of these elements, in the same method. Most of those were relaxed by a learned potential and then loosely by DFT, which in a few left the potential's cell as it was.", "In our tests the cohesive energies of 22 transition metals missed by 0.4 eV per atom on average, and a compound carries its elements' errors in proportion.", "The states at the Fermi level are averaged over about 0.1 eV.", "A label such as Zr1 counts that element's sites, in the structure's order.", "The formation energy is relative to ω-Zr (lower in r²SCAN than its usual form), hcp Zn and rhombohedral Sb.", "Our list of phases has no other structure of this formula, so none was compared."], "structure": {"cell": {"a": 11.105, "c": 5.547}, "sites": [["Zr", "4b", 0, 0.5, 0.25], ["Zr", "16k", 0.0764, 0.2142, 0], ["Zn", "4a", 0, 0, 0.25], ["Sb", "8h", 0.1633, 0.6633, 0]], "relaxed_in": "r²SCAN", "before_relaxation": {"source": "a guess, made by putting other elements into another crystal's structure, and relaxing or resizing it with learned potentials", "space_group": "I4/mcm", "cell": {"a": 11.163, "c": 5.501}, "sites": [["Zr", "4b", 0, 0.5, 0.25], ["Zr", "16k", 0.076, 0.2121, 0], ["Zn", "4a", 0, 0, 0.25], ["Sb", "8h", 0.1635, 0.6635, 0]]}}, "values": {"formation_energy_eV_per_atom": -0.673, "energy_above_hull_meV_per_atom": 0, "cohesive_energy_eV_per_atom": 5.05, "band_gap_eV": 0.0, "states_at_fermi_level_per_eV_per_atom": 0.6, "unenhanced_sommerfeld_coefficient_mJ_per_K2_per_mol_of_atoms": 1.42, "density_g_per_cm3": 7.43, "volume_Å3_per_atom": 21.38, "magnetic_order": "none", "formation_energy_with_spin_orbit_eV_per_atom": -0.673, "band_gap_with_spin_orbit_eV": 0.0, "states_at_fermi_level_with_spin_orbit_per_eV_per_atom": 0.6, "dimensions_of_bonding": 3, "is_polar": false, "nearest_neighbours_Å": {"Zn–Zn": 2.77, "Zr–Zr": 2.77, "Zr–Zn": 2.88, "Zr–Sb": 2.92}, "neighbours": {"Zr1": "10 Zr (2 at 2.77 and 8 at 3.57 Å) and 4 Sb at 2.92 Å", "Zr2": "2 Zn at 2.88 Å, 4 Sb (1 at 2.95, 1 at 2.99 and 2 at 3.24 Å) and 9 Zr at 3.25 to 3.57 Å", "Zn": "2 Zn at 2.77 Å and 8 Zr at 2.88 Å", "Sb": "10 Zr at 2.92 to 3.24 Å"}, "shortest_distances_of_other_pairs_Å": {"Sb–Sb": 3.89}, "lowest_mixture_of_other_formulas": [{"formula": "Zr6ZnSb2", "space_group": "P-62m", "share_of_atoms": 0.643, "formation_energy_eV_per_atom": -0.619, "structure_is_from": "OQMD"}, {"formula": "Zr5ZnSb3", "space_group": "P6_3/mcm", "share_of_atoms": 0.321, "formation_energy_eV_per_atom": -0.812, "structure_is_from": "the Materials Project"}, {"formula": "ZrZn", "space_group": "Pm-3m", "share_of_atoms": 0.036, "formation_energy_eV_per_atom": -0.322, "structure_is_from": "the Materials Project"}], "energy_above_that_mixture_meV_per_atom": -2}, "notes_on_the_results": {"notes": ["The relaxed crystal is itself among the listed phases, one built by analogy with a form of Ti₅ZnSb₂.", "No lower state came from starting with parallel or opposed spins. The first, coarse run had moments, which died in the relaxation."]}, "run_times": {"relaxation_and_ground_state": ["The learned potential PET-MAD, first guess at the structure, which DFT may not use (16 atoms): 10 s on 4 vCPUs (AMD EPYC).", "r²SCAN single point, 2 runs (16 atoms): 16 s (160 k-points, light settings) and 17 s (24 k-points, spin-polarised) on 4 vCPUs (AMD EPYC).", "r²SCAN single point, 9 runs: from 11 s (16 atoms, 320 k-points) to 22 s (32 atoms, 80 k-points, spin-polarised, light settings) on 16 vCPUs, summing to 2.4 min.", "r²SCAN relaxation, 2 runs (16 atoms, 160 k-points, spin-polarised, 5 steps): 28 to 35 s each on 16 vCPUs (AMD EPYC).", "r²SCAN single point with band energies (16 atoms, 160 k-points, bands at 82 k-points): 18 s on 16 vCPUs (AMD EPYC).", "r²SCAN single point with density of states (16 atoms, 81 k-points, 648-point k-mesh for the density of states): 13 s on 16 vCPUs (AMD EPYC).", "r²SCAN+SOC single point with density of states (16 atoms, 81 k-points, 648-point k-mesh for the density of states): 52 s on 16 vCPUs (AMD EPYC).", "Together these used 81 vCPU-minutes."]}}